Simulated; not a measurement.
{"formula": "Na4Cu(P3O9)2·4H2O", "space_group": "P-1", "property": "electric field gradients and quadrupole couplings", "method": {"name": "r²SCAN+U (U = 3 eV on Cu)", "program": "dft", "known_error": "In our tests on 74 crystals, none a known magnet or with a U, 83 quadrupole couplings lay typically 10% from the measured ones, but small ones can be far off, and in four salts with nearly degenerate d orbitals Fe's Mössbauer splittings were mostly 1.6 to 3 times too large."}, "notes": ["The gradients are for atoms at rest. Vzz is the tensor's principal value of largest size. A coupling is the size of eQVzz/h, for the isotope's tabulated quadrupole moment Q (Stone, IAEA, INDC(NDS)-0833, 2021). A site's number counts its element's sites in the structure's order.", "The gradients are those of the magnetic state, whose order, uneven filling of the orbitals or slight distortion can give a site a gradient or an asymmetry that the structure's symmetry forbids. Where it makes a site's atoms differ, the largest is given. An NQR line leaves out the hyperfine field of that order, which would split it.", "Our tests had no ²H. Where water or a CH₃, NH₃ or NH₄ group turns, a measured coupling is an average, and can be far smaller.", "The remaining notes are on the crystal's structure and ground state.", "In our tests on ten oxides and oxychlorides of divalent Cu, the gap in r²SCAN with a U missed measured ones by 0.4 eV on average, and was from 1.0 too narrow to 0.4 too wide.", "r²SCAN+U can choose the wrong magnetic order, or give one to a crystal that really has none."], "caution": "Some of these results are doubtful; see the notes after them.", "values": {"sites": {"Na1": {"Vzz_1e21_V_per_m2": -0.97, "asymmetry": 0.54, "isotope": "23Na", "quadrupole_coupling_size_MHz": 2.43, "highest_NQR_line_MHz": 1.27}, "Na2": {"Vzz_1e21_V_per_m2": -0.75, "asymmetry": 0.53, "isotope": "23Na", "quadrupole_coupling_size_MHz": 1.9, "highest_NQR_line_MHz": 0.993}, "Cu": {"Vzz_1e21_V_per_m2": -22.0, "asymmetry": 0.46, "Vzz_axis": "at 87° to its shortest bond (to O)", "isotope": "63Cu", "quadrupole_coupling_size_MHz": 117, "highest_NQR_line_MHz": 60.7}, "H1": {"Vzz_1e21_V_per_m2": 4.11, "asymmetry": 0.1, "isotope": "2H", "quadrupole_coupling_size_MHz": 0.284, "highest_NQR_line_MHz": 0.22}, "H2": {"Vzz_1e21_V_per_m2": 3.81, "asymmetry": 0.12, "isotope": "2H", "quadrupole_coupling_size_MHz": 0.263, "highest_NQR_line_MHz": 0.205}, "H3": {"Vzz_1e21_V_per_m2": 3.02, "asymmetry": 0.13, "isotope": "2H", "quadrupole_coupling_size_MHz": 0.209, "highest_NQR_line_MHz": 0.163}, "H4": {"Vzz_1e21_V_per_m2": 3.08, "asymmetry": 0.11, "isotope": "2H", "quadrupole_coupling_size_MHz": 0.213, "highest_NQR_line_MHz": 0.166}, "P1": {"Vzz_1e21_V_per_m2": -7.88, "asymmetry": 0.75}, "P2": {"Vzz_1e21_V_per_m2": -8.37, "asymmetry": 0.72}, "P3": {"Vzz_1e21_V_per_m2": -7.76, "asymmetry": 0.75}, "O1": {"Vzz_1e21_V_per_m2": -14.5, "asymmetry": 0.84, "isotope": "17O", "quadrupole_coupling_size_MHz": 8.95, "highest_NQR_line_MHz": 2.43}, "O2": {"Vzz_1e21_V_per_m2": 8.57, "asymmetry": 0.56, "isotope": "17O", "quadrupole_coupling_size_MHz": 5.31, "highest_NQR_line_MHz": 1.51}, "O3": {"Vzz_1e21_V_per_m2": -11.7, "asymmetry": 0.63, "isotope": "17O", "quadrupole_coupling_size_MHz": 7.25, "highest_NQR_line_MHz": 2.04}, "O4": {"Vzz_1e21_V_per_m2": 7.91, "asymmetry": 0.28, "isotope": "17O", "quadrupole_coupling_size_MHz": 4.89, "highest_NQR_line_MHz": 1.45}, "O5": {"Vzz_1e21_V_per_m2": 8.05, "asymmetry": 0.09, "isotope": "17O", "quadrupole_coupling_size_MHz": 4.98, "highest_NQR_line_MHz": 1.49}, "O6": {"Vzz_1e21_V_per_m2": 12.8, "asymmetry": 0.55, "isotope": "17O", "quadrupole_coupling_size_MHz": 7.94, "highest_NQR_line_MHz": 2.26}, "O7": {"Vzz_1e21_V_per_m2": 8.2, "asymmetry": 0.33, "isotope": "17O", "quadrupole_coupling_size_MHz": 5.08, "highest_NQR_line_MHz": 1.49}, "O8": {"Vzz_1e21_V_per_m2": 8.15, "asymmetry": 0.45, "isotope": "17O", "quadrupole_coupling_size_MHz": 5.04, "highest_NQR_line_MHz": 1.46}, "O9": {"Vzz_1e21_V_per_m2": 12.8, "asymmetry": 0.6, "isotope": "17O", "quadrupole_coupling_size_MHz": 7.92, "highest_NQR_line_MHz": 2.24}, "O10": {"Vzz_1e21_V_per_m2": 12.4, "asymmetry": 0.66, "isotope": "17O", "quadrupole_coupling_size_MHz": 7.68, "highest_NQR_line_MHz": 2.15}, "O11": {"Vzz_1e21_V_per_m2": 7.98, "asymmetry": 0.14, "isotope": "17O", "quadrupole_coupling_size_MHz": 4.94, "highest_NQR_line_MHz": 1.48}}}, "structure": {"cell": {"a": 7.038, "b": 7.82, "c": 8.345, "alpha": 85.16, "beta": 77.88, "gamma": 82.32}, "sites": [["Na", "2i", 0.102, 0.3203, 0.5893], ["Na", "2i", 0.3471, 0.422, 0.2022], ["Cu", "1a", 0, 0, 0], ["H", "2i", 0.042, 0.5866, 0.8347], ["H", "2i", 0.0516, 0.3932, 0.892], ["H", "2i", 0.2457, 0.788, 0.8084], ["H", "2i", 0.2622, 0.7525, 0.9917], ["P", "2i", 0.2122, 0.0154, 0.2949], ["P", "2i", 0.3436, 0.7122, 0.488], ["P", "2i", 0.442, 0.2084, 0.8402], ["O", "2i", 0.013, 0.5184, 0.174], ["O", "2i", 0.0708, 0.9343, 0.2213], ["O", "2i", 0.166, 0.7914, 0.9213], ["O", "2i", 0.1746, 0.2001, 0.3296], ["O", "2i", 0.2257, 0.5848, 0.4452], ["O", "2i", 0.236, 0.906, 0.4628], ["O", "2i", 0.2347, 0.1844, 0.9067], ["O", "2i", 0.3998, 0.6993, 0.6504], ["O", "2i", 0.4296, 0.9778, 0.1836], ["O", "2i", 0.4562, 0.2799, 0.6502], ["O", "2i", 0.4617, 0.6785, 0.0734]], "relaxed_in": "r²SCAN+U (U = 3 eV on Cu)", "starting_structure": "a measured one from the Crystallography Open Database"}, "ground_state": {"method": "r²SCAN+U", "program": "dft", "energy_above_hull_meV_per_atom": 24, "magnetic_order": "ferromagnetic", "kind_of_order_is_decided_in_this_method": false}, "notes_on_the_results": {"notes": ["By Löwdin's projections, Cu's d orbitals hold 9.19 electrons, and dxy + dx²−y² − (dxz + dyz)/2 − dz² is −0.72, with z along the axis of Vzz. These counts move charge from anions to cations, so they compare only between sites with like neighbours, and to about 0.03 electron. A positive imbalance makes Vzz more positive, but uneven p orbitals, which aren't counted, often outweigh it.", "Where the asymmetry is near 1, Vzz's sign and axis say little.", "The remaining notes are on the crystal's structure and ground state.", "The magnetic order is undecided, since the lowest states are too close to rank with confidence. The spins lie 7.0 Å or more apart and hardly couple, so they would be paramagnetic at all but the lowest temperatures.", "The electrons with a U may settle in several states, and this is the lowest that a search found in this cell."]}, "run_times": {"this_property": ["r²SCAN+U single point with electric field gradients (41 atoms, 96 k-points, spin-polarised): 2.0 min on 16 vCPUs (AMD EPYC).", "r²SCAN+U single point (41 atoms, 96 k-points, spin-polarised): 2.4 min on 16 vCPUs (AMD EPYC).", "Together these used 69 vCPU-minutes."]}}